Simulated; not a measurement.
{"formula": "HfZr3O8", "space_group": "P1", "property": "elastic stiffness", "method": {"name": "r²SCAN, from the stresses under strains of about 1% with the atoms relaxed, at 0 K", "program": "dft", "known_error": "In our tests of r²SCAN on semiconductors and insulators without moments, the bulk modulus was typically 6% from the measured one (167 crystals), and the shear modulus 4%, mostly too high (57)."}, "notes": ["The constants are the independent ones, in Voigt's notation, with x along a and y in the plane of a and b.", "The first three moduli are a polycrystal's, as Hill's means of Reuss's and Voigt's bounds, and they give the sound speeds and the Debye temperature. The hydrostatic bulk modulus is a single crystal's, in the limit of zero pressure. The minimum conductivity is Cahill's estimate of what vibrations alone would carry in the same solid fully disordered, at high temperature, and isn't the crystal's.", "An elastically stable crystal can still have unstable vibrations.", "The values leave out spin–orbit coupling.", "The remaining notes are on the crystal's structure and ground state.", "The gap in r²SCAN is typically 20 to 30% too narrow, by our tests."], "structure": {"cell": {"a": 5.062, "b": 5.088, "c": 5.276, "alpha": 89.92, "beta": 89.98, "gamma": 89.85}, "sites": [["Hf", "1a", 0, 0, 0], ["Zr", "1a", 0.0015, 0.4996, 0.5627], ["Zr", "1a", 0.534, 0.9992, 0.501], ["Zr", "1a", 0.5339, 0.4999, 0.0624], ["O", "1a", 0.1996, 0.8585, 0.6688], ["O", "1a", 0.2, 0.3551, 0.8999], ["O", "1a", 0.3337, 0.8597, 0.1672], ["O", "1a", 0.3392, 0.361, 0.4006], ["O", "1a", 0.732, 0.7508, 0.8025], ["O", "1a", 0.7329, 0.2495, 0.7626], ["O", "1a", 0.8059, 0.7519, 0.3005], ["O", "1a", 0.807, 0.2502, 0.261]], "relaxed_in": "r²SCAN", "starting_structure": "an ordered model of a disordered alloy, made by putting other elements into a structure from the Materials Project or the Crystallography Open Database and relaxing it with the learned potential PET-OMat"}, "values": {"bulk_modulus_GPa": 210, "shear_modulus_GPa": 109, "young_modulus_GPa": 280, "poisson_ratio": 0.28, "elastically_stable": true, "elastic_constants_GPa": {"C11": 395, "C12": 128, "C13": 140, "C22": 387, "C23": 105, "C33": 363, "C44": 86.2, "C55": 125, "C66": 88.5, "C14": -1.3, "C15": -2.0, "C16": -2.8, "C24": -1.3, "C25": -0.5, "C26": -2.8, "C34": 0.9, "C35": -0.1, "C36": -0.3, "C45": 0.6, "C46": 0.6, "C56": 1.2}, "density_g_per_cm3": 7.09, "hydrostatic_bulk_modulus_GPa": 209, "bulk_modulus_bounds_GPa": [209, 210], "shear_modulus_bounds_GPa": [107, 111], "universal_anisotropy_index": 0.19, "bulk_over_shear_modulus": 1.92, "young_moduli_along_x_y_z_GPa": [320, 334, 303], "linear_compressibilities_along_x_y_z_per_TPa": [1.38, 1.65, 1.74], "longitudinal_sound_speed_km_per_s": 7.08, "transverse_sound_speed_km_per_s": 3.93, "mean_sound_speed_km_per_s": 4.38, "debye_temperature_K": 580, "minimum_lattice_thermal_conductivity_W_per_m_K": 1.6}, "ground_state": {"method": "r²SCAN", "program": "dft", "energy_above_hull_meV_per_atom": 18, "magnetic_order": "none"}, "run_times": {"this_property": ["r²SCAN relaxation in a fixed cell for the elastic constants, 11 runs (12 atoms, 128 k-points): from 37 s (4 steps) to 1.8 min (5 steps) on 4 vCPUs, summing to 12 min.", "r²SCAN relaxation in a fixed cell for the elastic constants, 2 runs (12 atoms, 128 k-points): 6 s (1 step) and 57 s (5 steps) on 16 vCPUs.", "Together these used 64 vCPU-minutes."]}}